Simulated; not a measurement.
{"formula": "Li2Fe2TiO5", "space_group": "P1", "property": "Mössbauer parameters", "of": {"nucleus": "57Fe"}, "method": {"name": "r²SCAN", "program": "dft", "known_error": ""}, "notes": ["The parameters are for atoms at rest. Velocities are for the γ ray of 14.41 keV. They are calculated without the U, on the structure and in the magnetic order that r²SCAN+U gave. The splitting has the sign of eQVzz, for the excited level's tabulated quadrupole moment Q of +160 mb (Stone, IAEA, INDC(NDS)-0833, 2021). A site's number counts its element's sites in the structure's order.", "The isomer shift is against α-iron, at room temperature, from the density at the nucleus by a straight line that is fitted to the measured shifts of 37 sites. It puts iron(III) oxides about 0.1 mm/s too high, and high-spin iron(II) salts as much too low. A negative field opposes the moment. The field isn't given as a value for a crystal with a gap, or with O, S, F, Cl or Br, since in high-spin iron(III) salts the functional gives only about 55% of the measured one, and in high-spin iron(II) salts the orbital and dipolar parts, which are left out, can cancel most of it.", "The gradients are those of the magnetic state, whose order, uneven filling of the orbitals or slight distortion can give a site a gradient or an asymmetry that the structure's symmetry forbids.", "The remaining notes are on the crystal's structure and ground state.", "In our tests on oxides, the gap in r²SCAN with a U missed measured ones by 0.5 eV on average, and was about as often too wide as too narrow.", "r²SCAN+U can choose the wrong magnetic order, or give one to a crystal that really has none."], "caution": "The crystal's structure or ground state is in some doubt; see the notes after the results.", "structure": {"cell": {"a": 5.14, "b": 5.15, "c": 7.836, "alpha": 71.06, "beta": 83.71, "gamma": 69.97}, "sites": [["Li", "1a", 0, 0, 0], ["Li", "1a", -0.0018, 0.1966, 0.6083], ["Li", "1a", 0.4942, 0.2634, 0.4159], ["Li", "1a", 0.5137, 0.6842, 0.6094], ["Fe", "1a", 0.0293, 0.6054, 0.8053], ["Fe", "1a", 0.5087, 0.485, 0.0158], ["Fe", "1a", 0.502, 0.8801, 0.2178], ["Fe", "1a", 0.9947, 0.3859, 0.212], ["Ti", "1a", 0.0161, 0.7806, 0.4151], ["Ti", "1a", 0.5089, 0.0881, 0.7977], ["O", "1a", 0.2313, 0.0126, 0.4196], ["O", "1a", 0.2444, 0.6218, 0.2252], ["O", "1a", 0.258, 0.4293, 0.609], ["O", "1a", 0.2693, 0.2171, 1.0021], ["O", "1a", 0.2673, 0.8551, 0.8097], ["O", "1a", 0.7249, 0.3254, 0.8149], ["O", "1a", 0.7484, 0.7609, 0.9935], ["O", "1a", 0.7484, 0.9437, 0.6118], ["O", "1a", 0.7757, 0.1181, 0.2283], ["O", "1a", 0.7692, 0.5698, 0.4129]], "relaxed_in": "r²SCAN+U (U = 2.5 eV on Fe and 1.4 eV on Ti)", "starting_structure": "a calculated one from the Materials Project"}, "values": {"sites": {"Fe1": {"isomer_shift_mm_per_s": 0.92, "quadrupole_splitting_mm_per_s": 2.5, "Vzz_1e21_V_per_m2": 15.0, "asymmetry": 0.12, "Vzz_axis": "towards a neighbouring O", "contact_hyperfine_field_T": null, "spin_moment_in_atomic_sphere_μB": 3.45}, "Fe2": {"isomer_shift_mm_per_s": 0.95, "quadrupole_splitting_mm_per_s": 1.77, "Vzz_1e21_V_per_m2": 10.5, "asymmetry": 0.33, "Vzz_axis": "towards a neighbouring O", "contact_hyperfine_field_T": null, "spin_moment_in_atomic_sphere_μB": 3.46}, "Fe3": {"isomer_shift_mm_per_s": 0.95, "quadrupole_splitting_mm_per_s": 1.65, "Vzz_1e21_V_per_m2": 9.63, "asymmetry": 0.4, "Vzz_axis": "towards a neighbouring O", "contact_hyperfine_field_T": null, "spin_moment_in_atomic_sphere_μB": 3.41}, "Fe4": {"isomer_shift_mm_per_s": 0.98, "quadrupole_splitting_mm_per_s": 1.68, "Vzz_1e21_V_per_m2": 10.1, "asymmetry": 0.17, "Vzz_axis": "towards a neighbouring O", "contact_hyperfine_field_T": null, "spin_moment_in_atomic_sphere_μB": 3.4}}, "mean_isomer_shift_mm_per_s": 0.95}, "ground_state": {"method": "r²SCAN+U", "program": "dft", "energy_above_hull_meV_per_atom": 45, "magnetic_order": "antiferromagnetic"}, "notes_on_the_results": {"notes": ["At Fe1 the calculation gives a contact hyperfine field of −25.3 T.", "At Fe2 the calculation gives a contact hyperfine field of −25.1 T.", "At Fe3 the calculation gives a contact hyperfine field of −28.3 T.", "At Fe4 the calculation gives a contact hyperfine field of −26.9 T.", "By Löwdin's projections, Fe1's d orbitals hold 6.26 electrons, and dxy + dx²−y² − (dxz + dyz)/2 − dz² is +0.59, with z along the axis of Vzz; Fe2's d orbitals hold 6.27 electrons, and dxy + dx²−y² − (dxz + dyz)/2 − dz² is +0.58, with z along the axis of Vzz; Fe4's d orbitals hold 6.29 electrons, and dxy + dx²−y² − (dxz + dyz)/2 − dz² is +0.64, with z along the axis of Vzz. These counts move charge from anions to cations, so they compare only between sites with like neighbours, and to about 0.03 electron. A positive imbalance makes Vzz more positive, but uneven p orbitals, which aren't counted, often outweigh it.", "The remaining notes are on the crystal's structure and ground state.", "Another structure of this formula, one from the Materials Project in space group P1 too but with its atoms arranged differently, lies 13 meV per atom below the crystal.", "The lowest calculated mixture of competing phases rests on the fitted energy of Fe, with which that metal's compounds are usually off by 0.1 eV for each of its atoms, and seldom by over 0.3. Alloys and other metal-rich compounds of Fe are left out in r²SCAN+U, and one of them might lower the mixture.", "The electrons with a U may settle in several states, and this is the lowest that a search found in this cell."]}, "run_times": {"this_property": ["r²SCAN single point, 3 runs (40 atoms, spin-polarised): from 2.0 min (36 k-points) to 6.8 min (120 k-points) on 16 vCPUs (Intel Xeon), summing to 15 min.", "r²SCAN single point with electric field gradients (40 atoms, 120 k-points, spin-polarised): 5.5 min on 16 vCPUs (Intel Xeon).", "Together these used 5.4 vCPU-hours."]}}